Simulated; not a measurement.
{"formula": "CaLa2InN", "space_group": "P4/mmm", "property": "orbital make-up of the electronic states", "method": {"name": "r²SCAN+rVV10, with Löwdin's projections of the states", "program": "our DFT code", "known_error": "In our tests on 61 crystals, our DFT code and VASP agreed within 0.05 eV on a centre and 1 point on a share nine times in ten, but another choice of orbitals often changes a share by 10 to 60% of itself, and typically moves a centre by 0.1 eV, or by 0.3 for an early metal's d and 0.7 for a metal's p."}, "notes": ["Our DFT code projects the states on free atoms' orbitals, made orthogonal by Löwdin's method, and our own script averages over energy, so counts and shares are approximate.", "A shell's centre is the mean energy of the middle 80% of its filled states, over all its element's atoms, and its marks are the means around their 10% and 90% points. Its count includes its share of the bonds, so a formally empty shell has one too.", "What a shell has below the lowest energy that is counted, as in the 2s bands of N, O and F, is left out, so its count can be short.", "Energies are from the Fermi level, and states are counted down to −12 eV, or −17 for In 5s. A shell may have gaps between its marks, so its centre is a mean and needn't be a level. Weight in a distant band can pull a mark far out, and the centre too.", "Densities of states are of both spins, and are converged to about 5%, except beside narrow peaks and in dips. Those at the Fermi level are averaged over about 0.1 eV, so beside a steep edge they take in its tail.", "The rest of the states lies in shells that aren't named, such as most elements' outer s, or in no orbital, as between the atoms. Most metals' empty p shells aren't projected on, so their neighbours' counts and shares take in part of that weight.", "The empty d shell of Ca is projected on for the shares, and not for the counts.", "The d shells of Ca and La are wide enough to take in part of the neighbours' states, so their weight in the filled states and at the Fermi level can be too high.", "The f shell of La is empty in the free atom, so its count is mixed in from other states, and its weight in the filled states and at the Fermi level depends much on the projection.", "These states are calculated without spin–orbit coupling, which would split In 5p."], "structure": {"cell": {"a": 5.11, "c": 4.942}, "sites": [["Ca", "1a", 0, 0, 0], ["La", "2e", 0, 0.5, 0.5], ["In", "1c", 0.5, 0.5, 0], ["N", "1b", 0, 0, 0.5]], "relaxed_in": "r²SCAN+rVV10", "starting_structure": "a calculated one from the Alexandria database"}, "values": {"filled_shells": {"La 5d": {"electrons_per_atom": 1.9, "centre_eV": -1.74, "lower_mark_eV": -4.3, "upper_mark_eV": -0.3}, "La 4f": {"electrons_per_atom": 0.2, "centre_eV": -1.74, "lower_mark_eV": -3.4, "upper_mark_eV": -0.4}, "In 5s": {"electrons_per_atom": 1.3, "centre_eV": -4.98, "lower_mark_eV": -5.4, "upper_mark_eV": -4.1}, "In 5p": {"electrons_per_atom": 2.7, "centre_eV": -0.88, "lower_mark_eV": -1.7, "upper_mark_eV": -0.3}, "N 2p": {"electrons_per_atom": 4.2, "centre_eV": -2.76, "lower_mark_eV": -3.7, "upper_mark_eV": -1.6}}, "states_at_the_fermi_level_per_eV_per_atom": 0.29, "mean_states_per_eV_per_atom_in_ranges_from_the_fermi_level": {"−1.5 to 0 eV": 0.7, "−0.3 to 0 eV": 0.49, "0 to 0.3 eV": 0.24, "0 to 1.5 eV": 0.54}, "shares_at_the_fermi_level_percent": {"La 5d": 52, "In 5p": 29, "Ca 3d": 10, "La 4f": 4, "N 2p": 1, "the rest": 4}, "states_at_the_fermi_level_per_eV_per_atom_of_its_element": {"Ca 3d": 0.15, "La 5d": 0.38, "La 4f": 0.027, "In 5s": 0.007, "In 5p": 0.42, "N 2p": 0.016}}, "ground_state": {"method": "r²SCAN+rVV10", "program": "our DFT code", "energy_above_hull_meV_per_atom": 0, "magnetic_order": "none"}, "notes_on_the_results": {"notes": ["Within 1.5 eV of the Fermi level the density of states, per eV and atom and averaged over about 0.1 eV, is highest (1.24) at the upper end of that range. Within 1.5 eV of the Fermi level it is lowest (0.24) at +0.30 eV."]}, "run_times": {"this_property": ["Our DFT code, r²SCAN+rVV10 single point with density of states, 2 runs (5 atoms, 7×7×7 k-mesh, 13×13×13 k-mesh for the density of states): 28 to 29 s each on 4 vCPUs (AMD EPYC).", "Of these, the runs added for the analysis of the shells (methods run: r²SCAN+rVV10) used 1.9 vCPU-minutes.", "Of these, the runs added for the analysis of the Fermi level (methods run: r²SCAN+rVV10) used 1.9 vCPU-minutes.", "A calculation may also rest on runs that weren't added for it."]}}